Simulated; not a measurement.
{"formula": "Na4Bi3InS8", "space_group": "R-3m", "property": "relaxed structure and formation energy", "method": {"name": "r²SCAN", "program": "dft", "known_error": "On compounds other than oxides and halides in our tests, it missed measured formation enthalpies by 0.06 eV per atom and volumes by 1.6% on average. Its competing phases and elements may have used any of our builds. Put on one zero, their energies agreed within 0.13 meV per atom in nine of ten, but about one magnetic run in fifty ended in another state."}, "notes": ["A learned potential took the relaxation's first steps, and DFT finished it. No distortion of lower symmetry was looked for, except any that an order of spins or orbitals brings, so the crystal may be unstable against one.", "The values with spin–orbit coupling rest on a further run, with no atom moved. All the others leave it out. In our tests on four compounds of Pb, formation energies lay 0.12 eV per atom below measured enthalpies on average without the coupling, and 0.03 below with it.", "The hull is built from a list of measured and predicted phases of these elements, in the same method. Most of those were relaxed by a learned potential and then loosely by DFT, which in a few left the potential's cell as it was.", "Without spin–orbit coupling, which lowers free atoms of Tl, Pb, Bi and Po, the cohesive energy is too high.", "A label such as Na1 counts that element's sites, in the structure's order.", "Our list of phases has no other structure of this formula, so none was compared."], "caution": "Some of these results are doubtful; see the notes after them.", "values": {"formation_energy_eV_per_atom": -0.923, "energy_above_hull_meV_per_atom": 12, "cohesive_energy_eV_per_atom": 3.25, "band_gap_eV": 1.63, "density_g_per_cm3": 4.87, "volume_Å3_per_atom": 23.22, "magnetic_order": "none", "formation_energy_with_spin_orbit_eV_per_atom": -0.854, "band_gap_with_spin_orbit_eV": 1.54, "dimensions_of_bonding": 3, "is_polar": false, "nearest_neighbours_Å": {"In–S": 2.69, "Bi–S": 2.82, "Na–S": 2.89}, "neighbours": {"Na1": "6 S at 3.02 Å [NaS₆ octahedron]", "Na2": "6 S at 2.89 Å [NaS₆ octahedron, angles 82 to 98°]", "Bi": "6 S (2 at 2.82 and 4 at 2.83 Å) [BiS₆ octahedron, angles 85 to 95°]", "In": "6 S at 2.69 Å [InS₆ octahedron]", "S1": "3 Bi at 2.82 Å and 3 Na at 2.89 Å", "S2": "1 In at 2.69 Å, 2 Bi at 2.83 Å and 3 Na (2 at 2.89 and 1 at 3.02 Å)"}, "shortest_distances_of_other_pairs_Å": {"Na–Na": 3.99, "Bi–Bi": 3.99, "Bi–In": 3.99}, "lowest_mixture_of_other_formulas": [{"formula": "NaBiS2", "space_group": "R-3m", "share_of_atoms": 0.75, "formation_energy_eV_per_atom": -0.878, "structure_is_from": "the Materials Project"}, {"formula": "NaInS2", "space_group": "R-3m", "share_of_atoms": 0.25, "formation_energy_eV_per_atom": -1.107, "structure_is_from": "the Materials Project"}], "energy_above_that_mixture_meV_per_atom": 12}, "structure": {"cell": {"a": 7.99, "c": 20.163}, "sites": [["Na", "3a", 0, 0, 0], ["Na", "9e", 0.5, 0, 0], ["Bi", "9d", 0.5, 0, 0.5], ["In", "3b", 0, 0, 0.5], ["S", "6c", 0, 0, 0.2473], ["S", "18h", 0.1589, 0.8411, 0.577]], "relaxed_in": "r²SCAN", "before_relaxation": {"source": "a calculated one from the Alexandria database", "space_group": "R-3m", "cell": {"a": 8.04, "c": 20.368}, "sites": [["Na", "3a", 0, 0, 0], ["Na", "9e", 0.5, 0, 0], ["Bi", "9d", 0.5, 0, 0.5], ["In", "3b", 0, 0, 0.5], ["S", "6c", 0, 0, 0.2467], ["S", "18h", 0.1593, 0.8407, 0.5766]]}}, "notes_on_the_results": {"notes": ["Through its 6 S, Na1 shares edges with 6 Na and 6 Bi, and corners with 6 In. Through its 6 S, Na2 shares edges with 6 Na, 4 Bi and 2 In, and corners with 6 Bi. Through its 6 S, Bi shares edges with 6 Na, 4 Bi and 2 In, and corners with 6 Na. Through its 6 S, In shares edges with 6 Na and 6 Bi, and corners with 6 Na.", "The formation energy is relative to bcc Na, rhombohedral Bi, tetragonal In and orthorhombic S₈.", "No moments survive from a start with parallel spins.", "Whether the band gap is direct is left open, since the calculated cell is nearly 4 copies of a smaller one, whose bands it folds together.", "Spin–orbit coupling narrows the gap in r²SCAN little, if at all. In our tests on such compounds of Pb, Bi or Po, that gap was typically 20 to 30% narrower than HSE06's, which may itself be too wide."]}, "run_times": {"relaxation_and_ground_state": ["The learned potential PET-MAD, first guess at the structure, which DFT may not use (16 atoms): 18 s on 4 vCPUs (AMD EPYC).", "r²SCAN single point, 3 runs (16 atoms): from 6 s (16 k-points) to 22 s (3×3×3 k-mesh, spin-polarised) on 4 vCPUs (Intel Xeon), summing to 43 s.", "r²SCAN relaxation (16 atoms, 3×3×3 k-mesh, 4 steps): 12 s on 4 vCPUs (Intel Xeon).", "r²SCAN single point with band energies (16 atoms, 3×3×3 k-mesh, bands at 39 k-points): 5 s on 16 vCPUs (AMD EPYC).", "r²SCAN single point with band energies (16 atoms, 3×3×3 k-mesh, bands at 26 k-points): 31 s on 4 vCPUs (Intel Xeon).", "r²SCAN+SOC single point with band energies (16 atoms, 16 k-points, bands at 9 k-points): 11 s on 16 vCPUs (Intel Xeon).", "Together these used 11 vCPU-minutes."]}}